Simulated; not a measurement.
{"formula": "HfRh", "space_group": "Pm-3m", "property": "the elastic constants, and the bulk, shear and Young's moduli, in HSE06+D3", "method": {"name": "small strains in HSE06, starting from the crystal as relaxed in HSE06+D3", "program": "dft", "run_in": "HSE06+D3", "in_general": "The crystal is relaxed in HSE06, with D3 dispersion if its ground state is in HSE06+D3 or has layers, chains or molecules, and strained slightly along each independent direction, in its magnetic order. Each cell's atoms are relaxed on a coarse k-mesh, and r²SCAN's change of stress on a fine one corrects for that, except in magnetic, correlated or nearly gapless insulators. The moduli are Hill's means at 0 K. The DFT code relaxes the crystal and each strained cell's atoms, and gives the stresses. Our own scripts combine them and fit the constants."}, "caution": "Some of these results are doubtful; see the notes after them.", "structure": {"cell": {"a": 3.213}, "sites": [["Hf", "1a", 0, 0, 0], ["Rh", "1b", 0.5, 0.5, 0.5]], "relaxed_in": "HSE06+D3", "starting_structure": "a measured one from the Crystallography Open Database"}, "values": {"bulk_modulus_in_HSE06+D3_in_GPa": null, "shear_modulus_in_HSE06+D3_in_GPa": null, "Young's_modulus_in_HSE06+D3_in_GPa": null}, "notes_on_the_results": {"notes": ["There are no reliable elastic constants in HSE06+D3. A strained cell lies 1.3 meV per atom lower than it would if its stress were linear in the strain, so the stresses give no reliable elastic constants. That can happen where a strain lets an open shell's orbitals or spins settle into another state, or where the crystal is near an instability.", "A linear fit to the stresses all the same gives, in GPa, C₁₁ = 162, C₁₂ = 229, C₄₄ = 65.5 (atoms relaxed under strains of about 2%). By those the crystal would be mechanically unstable. These numbers may be far off, and don't count as results."]}, "run_times": {"this_calculation": ["r²SCAN+rVV10 relaxation in a fixed cell for the elastic constants, 6 runs (2 atoms, 25×25×25 k-mesh, spin-polarised, 1 step): 9 to 84 s each on 16 vCPUs, summing to 4.7 min.", "HSE06+D3 relaxation in a fixed cell for the elastic constants, 6 runs (2 atoms, 1,372 k-points, spin-polarised, 1 step): 54 s to 5.4 min each on 16 vCPUs, summing to 17 min.", "r²SCAN+rVV10 single point for the elastic constants, 6 runs (2 atoms): from 3 s (1,372 k-points) to 8 s (25×25×25 k-mesh) on 4 vCPUs (AMD EPYC), summing to 37 s.", "r²SCAN+rVV10 single point for the elastic constants, 2 runs (2 atoms, 25×25×25 k-mesh): 7 s each on 16 vCPUs (AMD EPYC).", "HSE06+D3 single point for the elastic constants, 2 runs (2 atoms, 2,048 k-points): 98 s to 2.5 min each on 16 vCPUs.", "Together these used 7.0 vCPU-hours."]}}